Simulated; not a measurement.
{"title": "The residual resistivity of NiSi (MnP type) with C on sites of Si, 6.2 for each 100 of all its sites, which is 12% of its Si sites", "composition, at.%": {"Ni": 50.0, "Si": 43.8, "C": 6.2}, "the perfect crystal": "NiSi (MnP type), Pnma (62)", "series": ["The residual resistivity of NiSi (MnP type) with C on sites of Si", "The residual resistivity of NiSi (MnP type) with defects, about 6 for each 100 of all the crystal's sites", "The residual resistivity of silicides with C on sites of Si, about 6 for each 100 of all the crystal's sites"], "method": "The Kubo–Greenwood formula, summed by our own script on the levels and velocities of plane-wave PAW DFT in VASP 6.6.1, in r²SCAN, PBEsol and LDA, all on structures that PBEsol relaxed at 520 eV on 2×2×2 k-points. Each method has one self-consistent run on each cell, on 8 other inequivalent k-points, at 400 eV, with a Gaussian smearing of 0.1 eV and the PBE PAW datasets C, Si and Ni. These cells have no spin, since PBEsol, begun with parallel moments, had kept none over 0.15 μB by the end of its relaxation, though its iterations can lose weak ones. A periodic cell conducts perfectly by itself, so each one's conductivity, as a mean over directions, was summed with an added scattering rate η of 0.1 to 0.5 eV (a Lorentzian's half width), and fitted to 1/(ρ + aη) + cη. The result is the cells' mean ρ, and the extrapolation is our own. The atoms are at rest, so it leaves out phonons, as well as grain boundaries, surfaces, spin–orbit coupling and localisation beyond the cell.", "structures found by": "Three supercells of different shapes each had 96 Ni and 96 Si sites. In each, 12 random Si atoms were replaced by C. Each cell was shaken and relaxed on the learned potential PET-MAD, and PBEsol then relaxed its atoms and its cell. The disorder is frozen in, and wasn't annealed. We didn't calculate whether the crystal would hold so much, or would hold it in this form, so a real film may instead have other defects, clusters or a second phase.", "our tests": "We compared about 680 of our results with about 3 defects for each 100 sites, in PBEsol, with the dilute limit by another method and program, which they needn't match exactly. In hosts with ample carriers, about 530 defects with no spin gave a median of 0.99 times that limit, with four fifths between 0.78 and 1.22 times, and all between 0.3 and 2.5. Another 70 weak scatterers, whose limit is under 5 µΩ·cm, gave 0.8 to 2.3 times, and 34 that were run with spin 0.2 to 1.9. In semimetals and other hosts with few carriers, 46 gave 0.1 to 3.3 times. That leaves out the cases that we call unresolved and ten whose guests lay in another place, and no larger amount was compared. The functionals share these errors, so their spread is no bound on them.", "lab check": "This method narrowly passed its lab check on crystals. r²SCAN (or PBEsol, for three with moments) was off by a factor of 1.32 on average, where our limit for passing is 1.35, against the measured residual resistivities of 21 crystals with 2 to 26% of vacancies or solutes. It gave 0.6 to 1.3 times the measured value, but 3.5 times for one nitride whose perfect crystal is unstable. It put in the right order all ten pairs that differ only in amount, and whose measured values differ by over 20%. None had interstitials or exchanged atoms, and none was of NiAl, TiN, Ru, Mo, Rh or Ir.", "doubts": ["Some of these results are doubtful; see the notes after them."], "results": {"r²SCAN": {"the residual resistivity, in µΩ·cm": 57.0, "the same from each cell alone, µΩ·cm": [45.8, 74.5, 50.6], "the same from η of 0.2 to 0.6 eV, µΩ·cm": 61.5, "the same for the perfect crystal, which should give zero, µΩ·cm": 0.9, "states at the Fermi level, per eV and atom": 0.29, "the perfect crystal's states there": 0.26}, "PBEsol": {"the residual resistivity, in µΩ·cm": 56.7, "the same from each cell alone, µΩ·cm": [44.9, 74.2, 50.8], "the same from η of 0.2 to 0.6 eV, µΩ·cm": 61.4, "the same for the perfect crystal, which should give zero, µΩ·cm": 0.9, "states at the Fermi level, per eV and atom": 0.31, "the perfect crystal's states there": 0.27}, "LDA": {"the residual resistivity, in µΩ·cm": 55.9, "the same from each cell alone, µΩ·cm": [44.5, 73.1, 50.0], "the same from η of 0.2 to 0.6 eV, µΩ·cm": 60.6, "the same for the perfect crystal, which should give zero, µΩ·cm": 0.9, "states at the Fermi level, per eV and atom": 0.31, "the perfect crystal's states there": 0.27}}, "the methods' range, as % of their mean": 2, "the resistivity over the number of defects for each 100 of all the sites, µΩ·cm": {"r²SCAN": 9.1, "PBEsol": 9.1, "LDA": 8.9}, "each element's rough share of the states at the Fermi level within the atoms' spheres, in r²SCAN, %": {"Ni": 80, "Si": 16, "C": 4}, "the relaxed cells, in PBEsol": {"density, g/cm³": 6.16, "the perfect crystal's density, g/cm³": 6.09, "swelling over the perfect crystal with as many sites, % by volume (unsure by 0.5 points or more)": -3.5, "the largest principal strain of any cell against the perfect crystal, at equal volumes, % (unsure by up to 2 points)": 1.9, "rms move of the atoms from their sites, Å": 0.2, "shortest and typical distance from an atom of the first element to the nearest of the second, Å": {"C–C": [2.85, 3.01], "C–Si": [2.16, 2.75], "C–Ni": [1.86, 1.94], "Si–Si": [2.49, 2.61], "Si–Ni": [2.18, 2.27], "Ni–Ni": [2.34, 2.52]}}, "the first cell": {"vectors, Å": [[0.026, 6.414, -11.17], [-10.222, -6.398, -5.552], [-10.231, 6.38, 5.589]], "atoms, Å": [["C", -14.01, 8.77, -7.77], ["C", -14.14, 4.02, -10.76], ["C", -11.36, 5.68, -0.53], ["C", -10.88, 12.17, -5.76], ["C", -11.84, 7.16, -3.21], ["C", -6.12, 8.82, -6.04], ["C", -6.44, 4.04, -3.43], ["C", -16.62, 0.82, -3.38], ["C", -16.67, 3.97, -9.01], ["C", -11.35, -4.06, -6.16], ["C", -1.61, 0.74, -3.12], ["C", -8.63, 2.4, -13.54], ["Si", -14.35, 0.8, -5.14], ["Si", -13.65, 2.47, -2.29], ["Si", -11.15, 2.48, -0.52], ["Si", -11.87, 0.8, -3.21], ["Si", -14.41, 0.76, 0.47], ["Si", -11.1, 8.82, -6.04], ["Si", -11.9, 7.2, -8.89], ["Si", -13.72, 5.61, -7.93], ["Si", -11.23, 5.74, -6.07], ["Si", -11.84, 4.02, -8.75], ["Si", -14.41, 4.04, -5.17], ["Si", -13.81, 5.56, -2.42], ["Si", -11.84, 4.12, -3.26], ["Si", -14.34, 4.05, 0.53], ["Si", -3.37, -0.79, -2.33], ["Si", -11.83, 4.05, 2.32], ["Si", -14.52, 7.15, -5.16], ["Si", -3.44, 2.33, -7.9], ["Si", -11.18, 8.71, -0.44], ["Si", -9.37, -2.49, -5.05], ["Si", -8.56, -0.84, -2.28], ["Si", -6.05, 5.54, -11.66], ["Si", -6.73, -2.42, -3.23], ["Si", -9.26, 0.8, -10.68], ["Si", -8.57, 2.43, -7.87], ["Si", -6.07, 2.43, -6.04], ["Si", -6.8, 0.78, -8.8], ["Si", -9.25, 0.89, -5.05], ["Si", -8.63, 2.57, -2.22], ["Si", -6.08, 2.45, -0.46], ["Si", -6.83, 0.87, -3.24], ["Si", -9.33, 0.81, 0.43], ["Si", -8.71, 8.94, -7.95], ["Si", -6.75, 7.27, -8.86], ["Si", -9.29, 4.01, -10.72], ["Si", -8.52, 5.71, -7.9], ["Si", -5.97, 5.66, -6.09], ["Si", -6.72, 4.03, -8.78], ["Si", -9.37, 4.14, -5.1], ["Si", -8.54, 5.64, -2.41], ["Si", -6.03, 5.61, -0.42], ["Si", -9.36, 4.22, 0.63], ["Si", -8.56, 5.63, 3.38], ["Si", -16.22, 5.57, -11.7], ["Si", -6.73, 4.02, 2.38], ["Si", -9.12, 7.21, -5.16], ["Si", -8.59, 8.73, -2.46], ["Si", -16.2, 2.38, -6.02], ["Si", -6.65, 7.23, -3.31], ["Si", -9.36, 7.09, 0.31], ["Si", -18.8, 2.17, -2.29], ["Si", -16.27, 2.37, -0.27], ["Si", -9.33, 10.28, -5.06], ["Si", -18.72, 5.52, -7.82], ["Si", -16.45, 5.62, -6.09], ["Si", -4.24, 0.79, -5.17], ["Si", -3.55, 2.41, -2.35], ["Si", -4.11, 0.78, 0.39], ["Si", -13.59, 2.39, -13.61], ["Si", -11.13, 2.39, -11.57], ["Si", -11.78, 0.78, -14.36], ["Si", -4.05, 4.0, -10.67], ["Si", -3.46, 5.64, -7.99], ["Si", -11.07, -0.81, -11.59], ["Si", -1.61, 3.92, -8.88], ["Si", -4.08, 3.92, -5.17], ["Si", -13.64, -0.87, -7.9], ["Si", -11.1, -0.85, -6.03], ["Si", -11.83, -2.51, -8.83], ["Si", -14.4, -2.41, -5.15], ["Si", -13.77, -0.84, -2.29], ["Si", -11.11, 5.58, -11.64], ["Si", -11.8, -2.42, -3.19], ["Si", -14.39, 0.83, -10.64], ["Si", -13.78, 2.43, -7.97], ["Si", -11.11, 2.44, -6.0], ["Si", -11.83, 0.83, -8.84], ["Si", -9.37, -5.67, -5.03], ["Si", -5.98, 2.43, -11.53], ["Si", -16.88, 7.05, -8.92], ["Si", -9.27, -2.63, -10.55], ["Si", -8.67, -0.91, -7.82], ["Si", -6.06, -0.85, -5.98], ["Si", -17.07, 3.87, -3.17], ["Ni", -15.45, 0.87, -1.82], ["Ni", -12.81, 2.43, -4.51], ["Ni", -10.26, 2.48, -3.78], ["Ni", -12.75, 0.78, -1.05], ["Ni", -15.29, 7.22, -7.34], ["Ni", -12.79, 2.42, 0.99], ["Ni", -10.34, 2.42, 1.7], ["Ni", -12.85, 7.45, -6.78], ["Ni", -15.5, 4.02, -7.46], ["Ni", -12.86, 5.48, -10.17], ["Ni", -10.24, 5.61, -9.42], ["Ni", -12.73, 4.01, -6.61], ["Ni", -15.33, 3.92, -1.68], ["Ni", -12.79, 5.87, -4.46], ["Ni", -10.36, 5.84, -3.87], ["Ni", -12.68, 4.24, -0.99], ["Ni", -5.0, 3.96, -12.93], ["Ni", -12.6, 5.83, 1.05], ["Ni", -10.32, 5.87, 1.95], ["Ni", -12.87, 10.04, -6.82], ["Ni", -5.11, 0.78, -7.32], ["Ni", -12.77, 8.51, -4.42], ["Ni", -10.39, 8.51, -3.78], ["Ni", -12.74, 7.03, -1.09], ["Ni", -10.09, 3.93, -12.89], ["Ni", -7.75, -0.82, -4.5], ["Ni", -5.15, -0.75, -3.79], ["Ni", -7.67, 3.74, -12.32], ["Ni", -10.17, 0.81, -7.29], ["Ni", -7.72, 2.44, -10.07], ["Ni", -5.14, 2.41, -9.39], ["Ni", -7.64, 0.78, -6.59], ["Ni", -10.16, 0.83, -1.74], ["Ni", -7.63, 2.75, -4.36], ["Ni", -5.21, 2.46, -3.84], ["Ni", -7.64, 0.83, -1.03], ["Ni", -10.17, 7.22, -7.38], ["Ni", -7.78, 2.47, 1.06], ["Ni", -5.15, 2.38, 1.69], ["Ni", -7.48, 7.47, -6.62], ["Ni", -10.15, 4.11, -7.28], ["Ni", -7.69, 5.6, -10.12], ["Ni", -5.13, 5.65, -9.45], ["Ni", -7.61, 4.07, -6.62], ["Ni", -10.27, 4.35, -1.57], ["Ni", -7.54, 5.39, -4.44], ["Ni", -5.13, 5.51, -3.87], ["Ni", -7.73, 4.16, -0.9], ["Ni", -10.35, 10.77, -7.07], ["Ni", -7.62, 5.88, 1.24], ["Ni", -15.41, -0.73, -3.8], ["Ni", -7.53, 10.26, -6.6], ["Ni", -10.41, 6.98, -1.74], ["Ni", -7.43, 8.99, -4.52], ["Ni", -15.28, 2.78, -9.75], ["Ni", -7.58, 7.22, -1.09], ["Ni", -0.15, 0.82, -1.54], ["Ni", -17.82, 2.05, -4.38], ["Ni", -15.37, 2.39, -3.82], ["Ni", -17.87, 0.75, -0.8], ["Ni", -10.15, 10.31, -1.73], ["Ni", -17.78, 5.24, -9.97], ["Ni", -15.29, 5.29, -9.6], ["Ni", -17.91, 3.81, -6.52], ["Ni", -5.09, 0.77, -1.75], ["Ni", -2.54, 2.12, -4.41], ["Ni", -0.15, 2.09, -3.77], ["Ni", -2.45, 0.89, -1.12], ["Ni", -5.11, 7.48, -7.23], ["Ni", -12.56, -4.03, -4.63], ["Ni", -10.1, -4.06, -3.61], ["Ni", -12.72, 0.79, -12.19], ["Ni", -5.0, 4.01, -7.34], ["Ni", -2.31, 5.59, -10.33], ["Ni", -10.21, -0.86, -14.94], ["Ni", -2.45, 4.0, -6.68], ["Ni", -5.28, 4.03, -1.88], ["Ni", -12.78, -0.82, -10.1], ["Ni", -10.26, -0.87, -9.4], ["Ni", -12.66, -2.52, -6.59], ["Ni", -15.29, 3.7, -12.64], ["Ni", -12.8, -0.84, -4.51], ["Ni", -10.25, -0.78, -3.81], ["Ni", -12.81, 3.98, -12.15], ["Ni", -15.23, 0.74, -7.31], ["Ni", -12.87, 2.52, -10.14], ["Ni", -10.25, 2.44, -9.37], ["Ni", -12.7, 0.82, -6.65], ["Ni", -10.08, 0.8, -12.86], ["Ni", -7.75, -4.05, -4.36], ["Ni", -15.21, 2.37, 1.88], ["Ni", -7.68, 1.08, -12.37], ["Ni", -10.26, -2.75, -7.17], ["Ni", -7.77, -0.87, -10.04], ["Ni", -15.49, 5.52, -3.86], ["Ni", -7.68, -2.51, -6.55]]}, "notes_on_the_results": {"doubts": ["In r²SCAN, PBEsol and LDA the cells differ so much that the value is over 15% unsure."]}, "run_times": ["relaxations with the learned potential PET-MAD, and not DFT, 4 runs (192 atoms): 35 to 178 s each on 4 vCPUs (AMD EPYC).", "PBEsol test for moments, in VASP, 4 runs (192 atoms): 845 to 947 s each on 32 vCPUs (AMD EPYC, Intel Xeon).", "PBEsol relaxation, in VASP, 4 runs (192 atoms): 3,182 to 4,621 s each on 32 vCPUs (AMD EPYC, Intel Xeon).", "r²SCAN single point with optical matrix elements, in VASP, 6 runs (192 atoms): 1,373 to 2,575 s each on 32 vCPUs (AMD EPYC, Intel Xeon).", "PBEsol single point with optical matrix elements, in VASP, 6 runs (192 atoms): 1,057 to 2,614 s each on 32 vCPUs (AMD EPYC, Intel Xeon).", "LDA single point with optical matrix elements, in VASP, 6 runs (192 atoms): 983 to 1,858 s each on 32 vCPUs (AMD EPYC, Intel Xeon)."]}